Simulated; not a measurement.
{"material": "amorphous SiO₂/largely crystalline HfO₂ with an oxide layer of 75% Sc and 25% Gd", "family": "dipole layers between amorphous silica and largely crystalline hafnia", "design": {"dopant": "Sc", "codopant": "Gd", "share": 25}, "added_cations_1e14_per_cm2": {"Gd": 1.81, "Sc": 5.44}, "method": "Learned potentials made this structure. NEP89 quenched the two films, and PET-MAD relaxed them, and then, with every mass set to 25 u, melted the middle of the stack at 5000 K, held it at 3200 K for 4.5 ps, cooled it to 1400 K in 9 ps and then to 100 K, and relaxed it. r²SCAN in VASP at 420 eV (PAW, Γ point, dipole correction) then relaxed it for up to 12 steps, towards 0.12 eV/Å. Atoms tagged 0 stayed where the potentials put them, and those tagged 2 moved as one body. A threshold shift is the vacuum step of a blank, which is the same stack with a layer of HfO₂, less this stack's. The learned potential is poor for open 4f shells, so it melted Y in place of Gd, and only the DFT relaxation tells the two apart. There Gd is trivalent, with its 4f electrons held in the core, so their levels are left out of the gap. Our DFT code has no PAW file of Eu, Gd or Yb with 4f in the core, so VASP calculated these cells. The undoped ones are our DFT code's.", "check_against_measurements": "This method missed its check: for six elements, differences between mean shifts were 0.32 V off, where 0.25 was allowed and predicting no change gives 0.44. That supports a large change's direction, and not its size. The other quantities are unchecked. Measured with Gd alone, in other stacks: about −0.35 V from a cap of unknown dose, though +0.11 V without the gate's silicon overlayer (Caraveo-Frescas et al., Applied Physics Letters, 2012). Measured with Sc alone, in other stacks: −0.05 V for a whole film of its oxide, with fixed charge taken out (Adachi et al., ECS Transactions 11(4), 157, 2007).", "limits": "There is no silicon channel, gate metal or fixed charge, and the layer was put at the interface by hand. The potentials have no explicit long-range electrostatics. PET-MAD's energies favour large dipoles more than r²SCAN's do, so it probably exaggerates differences between layers. The slab's free faces can set its gap. The melt's height is fixed by an assumed volume for each oxide, which the added thickness mostly repeats.", "note": "This is one small glass. Its step scatters from glass to glass by 0.6 to 1.2 V, depending on the layer, so only the mean of many is a prediction. A state's shares are of its weight inside VASP's PAW spheres, and another division would give other shares.", "zero_of_the_shifts": "The blank only adds HfO₂ to HfO₂, which should shift nothing, yet its vacuum step lies 0.26 ± 0.05 V from that of the stack with no layer, for an unknown cause. So the zero of these shifts is unsure by about that much, and those from the blank were mostly more negative than the measured ones.", "threshold_shift_of_all_cells_V": {"mean": -0.302, "standard_error": 0.073, "cells": 128, "mean_from_the_stack_with_no_layer": -0.037}, "r2SCAN": {"vacuum_step_hafnia_less_silica_eV": -1.452, "slab_gap_eV": 4.372, "highest_filled_state_shares": {"O": 0.94, "Si": 0.0, "Hf": 0.01, "Gd": 0.03, "Sc": 0.03}, "lowest_empty_state_shares": {"O": 0.15, "Si": 0.0, "Hf": 0.84, "Gd": 0.0, "Sc": 0.01}, "threshold_shift_V": 0.024, "largest_force_left_eV_per_angstrom": 0.194, "dopants": {"Gd": {"effective_coordination_number": 5.32, "oxygen_bond_angstrom": 2.311, "share_of_its_oxygens_on_Si": 0.42, "share_of_its_oxygens_on_Hf": 0.5}, "Sc": {"effective_coordination_number": 4.99, "oxygen_bond_angstrom": 2.085, "share_of_its_oxygens_on_Si": 0.39, "share_of_its_oxygens_on_Hf": 0.52}}, "Si_O_Si_bridges": 39, "oxygens_on_one_Si": 17, "O_O_bonds": 0}, "structure_from_the_learned_potentials": {"cell_angstrom": [10.5, 10.5, 29.0], "elements": "O Si Si Si O O O Si O O O Si Si O Si O Si Si Si O Si O O Si O O O Si Si O O O O O Si O O Si O O Si O O O O Si O O Si O O O O Si O Si O O O Si Si O O Si O O O O O O O O O O O O O O O Hf O O O Hf O O O Hf O O Hf O Hf O O O O Hf O O O Hf O O Hf O O Hf Hf Hf O O O Hf O Hf O O O O O Hf Hf Hf Hf O O O Hf Hf O O Hf O O O Hf Hf Hf O Hf O O O Gd O O O Sc Sc Sc Sc Sc Gd O O Sc O O O O O O O", "tags": "00111100000110111001000110100110001110100111110011010100111110001101111012212111111212121221211121122221122121122121221212122111122212221121222111111111111111111111", "positions_angstrom": [[3.377, 3.662, 5.98], [4.443, 4.417, 6.964], [8.237, 5.159, 9.48], [1.777, 10.406, 12.944], [9.736, 5.619, 14.166], [2.384, 6.773, 11.304], [4.053, 10.207, 8.429], [3.452, 9.07, 7.426], [10.32, 10.194, 5.794], [0.429, 7.787, 7.077], [9.6, 4.135, 7.292], [5.677, 6.571, 13.875], [5.314, 8.762, 9.267], [0.727, 4.237, 5.336], [5.748, 3.481, 14.045], [4.415, 6.947, 12.895], [1.191, 7.862, 11.298], [1.226, 7.245, 8.425], [0.24, 4.218, 8.41], [0.33, 3.267, 11.949], [5.361, 7.169, 6.908], [0.87, 9.965, 8.249], [9.397, 2.346, 5.303], [9.685, 6.972, 15.013], [0.685, 1.47, 10.008], [4.699, 8.564, 6.522], [7.371, 1.452, 11.006], [9.644, 3.925, 5.705], [10.428, 0.563, 8.924], [1.823, 9.279, 11.776], [9.05, 10.467, 9.53], [4.219, 6.012, 6.841], [7.773, 5.666, 7.936], [6.551, 6.678, 5.916], [1.389, 2.373, 11.175], [5.057, 2.752, 10.637], [9.676, 4.316, 9.642], [0.819, 9.331, 6.749], [3.002, 10.296, 14.02], [2.749, 7.837, 8.264], [1.814, 3.294, 6.183], [8.297, 6.472, 10.429], [2.045, 1.333, 12.232], [5.611, 7.698, 15.074], [6.641, 2.812, 15.256], [3.986, 6.758, 11.337], [6.019, 4.172, 6.571], [0.948, 5.666, 8.522], [7.746, 10.453, 10.467], [6.512, 9.742, 9.689], [9.992, 1.498, 7.67], [8.877, 8.224, 14.196], [1.41, 1.772, 5.773], [3.994, 3.853, 10.088], [2.364, 9.515, 6.298], [7.235, 5.285, 6.426], [5.558, 5.061, 14.45], [2.523, 3.336, 10.507], [0.63, 7.898, 9.781], [7.292, 3.12, 16.678], [6.596, 2.918, 11.094], [4.112, 3.984, 8.489], [5.928, 7.349, 8.436], [10.37, 1.303, 6.089], [7.211, 4.05, 10.119], [8.905, 10.272, 16.037], [1.483, 3.366, 7.781], [8.147, 9.553, 11.771], [4.606, 8.07, 10.551], [6.65, 3.319, 12.676], [4.396, 5.31, 10.742], [8.346, 4.826, 5.31], [8.632, 4.015, 19.453], [3.398, 5.351, 21.88], [10.397, 0.1, 21.876], [6.413, 4.058, 17.694], [6.897, 7.878, 21.689], [5.188, 4.038, 19.9], [3.43, 4.255, 17.999], [3.359, 8.149, 19.59], [5.119, 6.736, 20.08], [1.66, 1.529, 19.987], [1.591, 9.244, 19.852], [10.398, 3.877, 23.265], [10.264, 1.495, 18.153], [8.646, 2.583, 23.637], [5.169, 9.216, 19.653], [1.648, 1.214, 22.159], [3.346, 1.581, 17.971], [5.147, 7.836, 23.645], [3.398, 3.876, 23.262], [3.404, 6.74, 18.116], [5.149, 1.213, 22.159], [6.738, 10.003, 14.346], [1.702, 4.068, 19.97], [1.389, 3.253, 15.145], [3.396, 2.624, 21.676], [8.525, 7.549, 12.099], [5.246, 1.471, 19.788], [1.651, 5.023, 23.696], [3.398, 0.098, 21.873], [8.648, 6.469, 22.176], [1.647, 2.583, 23.63], [4.765, 0.279, 16.122], [5.062, 5.494, 18.468], [8.648, 10.28, 23.693], [10.398, 5.353, 21.884], [8.68, 0.128, 18.189], [10.397, 9.133, 23.272], [1.634, 0.23, 18.394], [1.677, 6.744, 20.063], [5.148, 2.582, 23.631], [10.39, 2.628, 21.678], [1.73, 5.428, 18.457], [5.148, 5.022, 23.695], [10.384, 8.022, 19.552], [10.389, 7.88, 21.69], [8.645, 7.837, 23.651], [6.992, 6.698, 12.984], [6.896, 2.626, 21.677], [7.27, 1.763, 17.677], [8.647, 1.216, 22.162], [6.937, 2.863, 19.582], [5.15, 6.465, 22.173], [6.899, 3.875, 23.264], [1.361, 0.652, 16.347], [6.746, 6.662, 18.092], [9.431, 2.308, 14.528], [4.996, 0.128, 18.13], [3.398, 9.131, 23.268], [6.9, 5.351, 21.881], [1.649, 10.278, 23.69], [10.405, 2.966, 19.566], [5.147, 10.278, 23.691], [1.645, 7.837, 23.643], [8.65, 5.024, 23.697], [6.904, 8.065, 19.54], [3.426, 2.891, 19.549], [6.898, 9.131, 23.271], [8.499, 1.441, 19.989], [1.648, 6.466, 22.173], [6.899, 0.098, 21.876], [3.395, 7.876, 21.688], [10.488, 9.425, 17.913], [8.637, 0.434, 13.815], [0.353, 10.313, 13.745], [8.632, 9.236, 19.639], [6.879, 9.511, 17.741], [0.005, 3.828, 13.762], [8.652, 5.631, 17.988], [4.848, 9.614, 14.578], [7.443, 8.622, 15.766], [0.313, 9.533, 15.716], [3.101, 1.815, 15.496], [8.618, 6.76, 19.984], [0.485, 3.931, 17.822], [10.458, 2.557, 16.318], [3.288, 9.534, 18.036], [8.599, 6.916, 16.269], [0.591, 7.61, 15.491], [4.364, 2.725, 14.025], [10.481, 7.429, 12.223], [10.496, 6.532, 18.177], [8.72, 3.841, 16.649]]}, "structure_after_r2SCAN": {"cell_angstrom": [10.5, 10.5, 29.0], "elements": "O Si Si Si O O O Si O O O Si Si O Si O Si Si Si O Si O O Si O O O Si Si O O O O O Si O O Si O O Si O O O O Si O O Si O O O O Si O Si O O O Si Si O O Si O O O O O O O O O O O O O O O Hf O O O Hf O O O Hf O O Hf O Hf O O O O Hf O O O Hf O O Hf O O Hf Hf Hf O O O Hf O Hf O O O O O Hf Hf Hf Hf O O O Hf Hf O O Hf O O O Hf Hf Hf O Hf O O O Gd O O O Sc Sc Sc Sc Sc Gd O O Sc O O O O O O O", "tags": "00111100000110111001000110100110001110100111110011010100111110001101111012212111111212121221211121122221122121122121221212122111122212221121222111111111111111111111", "positions_angstrom": [[3.377, 3.662, 5.98], [4.443, 4.417, 6.964], [8.229, 5.094, 9.464], [1.72, 10.338, 12.9], [9.584, 5.554, 14.005], [2.384, 6.728, 11.219], [4.053, 10.207, 8.429], [3.452, 9.07, 7.426], [10.32, 10.194, 5.794], [0.429, 7.787, 7.077], [9.6, 4.135, 7.292], [5.617, 6.446, 13.869], [5.303, 8.733, 9.273], [0.727, 4.237, 5.336], [5.686, 3.346, 13.957], [4.36, 6.902, 12.905], [1.178, 7.807, 11.265], [1.226, 7.245, 8.425], [0.24, 4.218, 8.41], [0.368, 3.286, 11.907], [5.361, 7.169, 6.908], [0.87, 9.965, 8.249], [9.397, 2.346, 5.303], [9.626, 6.845, 14.953], [0.682, 1.455, 10.013], [4.699, 8.564, 6.522], [7.383, 1.34, 11.06], [9.644, 3.925, 5.705], [10.428, 0.563, 8.924], [1.814, 9.221, 11.734], [9.051, 10.448, 9.508], [4.219, 6.012, 6.841], [7.773, 5.666, 7.936], [6.551, 6.678, 5.916], [1.41, 2.344, 11.17], [5.076, 2.658, 10.571], [9.683, 4.286, 9.64], [0.819, 9.331, 6.749], [2.928, 10.185, 13.986], [2.749, 7.837, 8.264], [1.814, 3.294, 6.183], [8.256, 6.374, 10.458], [2.011, 1.281, 12.233], [5.531, 7.518, 15.115], [6.562, 2.603, 15.141], [3.982, 6.702, 11.325], [6.019, 4.172, 6.571], [0.948, 5.666, 8.522], [7.76, 10.357, 10.449], [6.499, 9.72, 9.668], [9.992, 1.498, 7.67], [8.874, 8.163, 14.182], [1.41, 1.772, 5.773], [4.023, 3.8, 10.082], [2.364, 9.515, 6.298], [7.235, 5.285, 6.426], [5.5, 4.918, 14.387], [2.561, 3.275, 10.501], [0.595, 7.893, 9.763], [7.189, 2.91, 16.579], [6.61, 2.817, 11.048], [4.112, 3.984, 8.489], [5.928, 7.349, 8.436], [10.37, 1.303, 6.089], [7.235, 3.928, 10.058], [8.809, 10.182, 15.968], [1.483, 3.366, 7.781], [8.161, 9.398, 11.708], [4.627, 8.017, 10.564], [6.63, 3.252, 12.616], [4.425, 5.239, 10.778], [8.346, 4.826, 5.31], [8.533, 3.783, 19.34], [3.32, 5.142, 21.746], [10.318, -0.109, 21.743], [6.25, 3.791, 17.58], [6.818, 7.67, 21.556], [5.095, 3.828, 19.796], [3.338, 4.027, 17.888], [3.279, 7.924, 19.468], [5.032, 6.522, 19.961], [1.585, 1.317, 19.873], [1.509, 9.026, 19.73], [10.32, 3.668, 23.131], [10.184, 1.297, 18.078], [8.568, 2.374, 23.503], [5.092, 8.982, 19.533], [1.569, 1.005, 22.025], [3.28, 1.355, 17.885], [5.068, 7.627, 23.511], [3.32, 3.667, 23.128], [3.33, 6.516, 18.004], [5.071, 1.004, 22.025], [6.63, 9.792, 14.235], [1.624, 3.855, 19.853], [1.316, 3.126, 15.112], [3.318, 2.416, 21.542], [8.529, 7.412, 12.12], [5.169, 1.254, 19.683], [1.573, 4.815, 23.562], [3.319, -0.111, 21.74], [8.569, 6.26, 22.043], [1.568, 2.374, 23.496], [4.716, 0.048, 16.053], [4.977, 5.272, 18.362], [8.569, 10.071, 23.559], [10.32, 5.144, 21.75], [8.608, -0.064, 18.115], [10.318, 8.924, 23.138], [1.558, 0.019, 18.292], [1.61, 6.528, 19.944], [5.069, 2.373, 23.497], [10.312, 2.42, 21.544], [1.652, 5.214, 18.35], [5.07, 4.814, 23.561], [10.308, 7.826, 19.433], [10.31, 7.671, 21.556], [8.566, 7.628, 23.518], [6.936, 6.665, 13.002], [6.818, 2.418, 21.543], [7.212, 1.558, 17.578], [8.568, 1.007, 22.028], [6.84, 2.651, 19.47], [5.071, 6.256, 22.039], [6.82, 3.666, 23.131], [1.274, 0.488, 16.264], [6.675, 6.404, 18.01], [9.38, 2.211, 14.407], [4.911, -0.098, 18.047], [3.319, 8.923, 23.134], [6.821, 5.143, 21.748], [1.57, 10.07, 23.556], [10.322, 2.768, 19.461], [5.068, 10.069, 23.557], [1.566, 7.628, 23.51], [8.571, 4.816, 23.563], [6.832, 7.84, 19.423], [3.344, 2.685, 19.44], [6.819, 8.922, 23.137], [8.399, 1.219, 19.882], [1.569, 6.257, 22.039], [6.82, -0.111, 21.743], [3.317, 7.667, 21.554], [10.396, 9.24, 17.813], [8.526, 0.324, 13.728], [0.283, 10.227, 13.664], [8.556, 9.008, 19.534], [6.813, 9.299, 17.668], [-0.033, 3.761, 13.718], [8.61, 5.424, 17.888], [4.741, 9.384, 14.494], [7.351, 8.487, 15.706], [0.207, 9.374, 15.61], [3.059, 1.664, 15.433], [8.554, 6.543, 19.864], [0.354, 3.756, 17.736], [10.367, 2.351, 16.223], [3.204, 9.321, 17.943], [8.534, 6.773, 16.195], [0.552, 7.434, 15.421], [4.303, 2.593, 13.9], [10.486, 7.359, 12.205], [10.446, 6.347, 18.068], [8.603, 3.66, 16.548]]}, "run_times": ["melt and quench of 2 cells with the learned potential PET-MAD, 64 runs (164 atoms): 2,049 to 6,253 s each on 4 vCPUs (AMD EPYC, Intel Xeon).", "r²SCAN relaxation in VASP, 128 runs (164 atoms): 1,185 to 4,456 s each on 16 vCPUs (AMD EPYC, Intel Xeon).", "HSE06 single point in VASP, 4 runs (164 atoms): 1,251 to 1,996 s each on 16 vCPUs (AMD EPYC, Intel Xeon)."]}